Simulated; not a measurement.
{"formula": "Tl2VBr2Cl4", "space_group": "C2/m", "property": "lattice thermal conductivity", "of": {"temperature_K": 600}, "method": {"name": "the phonons' Boltzmann equation with three-phonon, four-phonon and isotope scattering but none by spins, and wave-like tunnelling between branches, on forces from r²SCAN+U+rVV10", "program": "The DFT code, phono3py 4.13 and FourPhonon 1.3, with our own scripts for the force constants", "known_error": "In our tests near 300 K, some in PBEsol, crystals that were too anharmonic for this method or had imaginary modes came out at 0.3 to 4 times the measured value."}, "notes": ["Br and Cl are ordered here on sites with like surroundings, over which a real sample may mix them at random. The conductivity is the ordered model's. Scattering by disorder is left out, so the disordered alloy's may be several times lower, above all where it mixes unlike masses.", "The forces are those of the antiferromagnetic state that was calculated, at 0 K. Heat that the spins carry is left out, and so is their scattering of phonons. That scattering would lower the lattice's part, above all where the spins are disordered. In our test at 300 K, MnF₂, MnO and MnTe, and NiO and Fe₂O₃ with a U, came out at 0.7 to 1.4 times their measured conductivities, but Cr₂O₃ at 3.4 times.", "An element's sites are numbered in the order in which the structure lists them.", "Wavevectors q are in the reciprocal axes of the conventional cell. After ≡ comes the shortest equivalent one.", "The vibrations are calculated without spin–orbit coupling, which can shift them with such heavy atoms.", "The remaining notes are on the crystal's structure and ground state.", "In our tests on five chlorides and bromides, the gap in r²SCAN with a U was up to 1.5 eV too narrow.", "r²SCAN+U+rVV10 can choose the wrong magnetic order, or give one to a crystal that really has none.", "A U can give moments to a compound with one d electron that really has none, as it does the metal SrVO₃, and VO₂, whose ions really pair.", "With a U, an order of the d orbitals can distort a crystal far more than it really does."], "caution": "Some of these results are doubtful; see the notes after them.", "structure": {"cell": {"a": 9.549, "b": 10.354, "c": 6.787, "beta": 134.57}, "sites": [["Tl", "4g", 0, 0.2477, 0], ["V", "2c", 0, 0, 0.5], ["Br", "4h", 0, 0.243, 0.5], ["Cl", "4i", 0.2025, 0, 0.4296], ["Cl", "4i", 0.2682, 0, 0.9713]], "relaxed_in": "r²SCAN+U+rVV10 (U = 1 eV on V)", "starting_structure": "a calculated one, made by putting other elements into a structure from the Materials Project or the Crystallography Open Database and relaxing it with the learned potential PET-OMat"}, "values": {"conductivity_W_per_m_K": null}, "ground_state": {"method": "r²SCAN+U+rVV10", "program": "dft", "energy_above_hull_meV_per_atom": 25, "magnetic_order": "antiferromagnetic"}, "notes_on_the_results": {"notes": ["Those differ slightly, which adds to the error of any difference between the runs, and can by itself fail a check.", "The conductivity isn't settled, since at 600 K the calculated widths of its phonons are on average 34.5% of their frequencies, counting none as over 100%, and we trust this perturbation theory only up to 8%. Without four-phonon scattering, whose calculated rates are unsure once they are so high, the mean width would be 16.7%. The fitted force constants give no imaginary phonon.", "The solution itself came to 0.24 W/(m K), as a mean over directions. That and the figures below may be far off, and count as no values. In our tests, crystals that were too anharmonic mostly came out at 0.4 to 0.9 times their measured conductivities, but CuI at 4 times. The force constants were fitted to the forces in 78 randomly displaced supercells, with Born charges found by perturbation theory with PBEsol+U, on the crystal as relaxed in that, with a U of 2.4 eV on V.", "By direction, the solution came to 0.26 W/(m K) along a, 0.19 along b and 0.26 along c.", "The heat capacity is 1.54 MJ/(m³ K). In displacements as large as classical thermal motion's, the cubic forces are 29% of the harmonic ones. The strongest bonds set that figure, which says little of a loosely held atom. Over all the modes, most of which carry little heat, the phonons' widths are on average 34.5% of their frequencies, and would be 16.7% without four-phonon scattering. Four-phonon collisions make 55% of the scattering of those that carry the heat.", "Half of the heat is carried by phonons below 25 cm⁻¹, and nine tenths below 264, in a spectrum that reaches 369 and whose widest gap runs from 186 to 210. Half is carried by free paths of over 0.58 nm, in modes that hold 2.0% of the heat capacity. Half is carried by phonons that are faster than 1.1 km/s, and half by those that live longer than 0.53 ps. These medians follow whichever modes still carry the heat, so more scattering can raise them.", "By frequency, in steps of 50 cm⁻¹ from zero, the shares of the heat are 62, 11, 1, 5, 5, 7 and 5%, with 4% above 350. By branch, counted from the lowest at each wavevector, the first 6 carry 17, 20, 16, 1, 2 and 5%, and the other 21 together 39%.", "These are the 8 modes with the largest shares of the heat on this mesh of 1,078 wavevectors, each with its number of equivalent wavevectors, its frequency, speed and lifetime, and their joint share: branch 2 at q = (1/7, 0, −1/11), ×2, 7 cm⁻¹, 2.2 km/s, 6.8 ps, 2.9%; branch 3 at q = (0, 1/7, 0), ×2, 11 cm⁻¹, 2.2 km/s, 7.4 ps, 2.8%; branch 3 at q = (0, 0, 1/11), ×2, 15 cm⁻¹, 2.3 km/s, 4.6 ps, 2.6%; branch 3 at q = (1/7, 0, −1/11), ×2, 13 cm⁻¹, 2.7 km/s, 3.8 ps, 2.5%; branch 2 at q = (0, 1/7, 0), ×2, 6 cm⁻¹, 1.2 km/s, 12 ps, 1.4%; branch 3 at q = (1/7, 1/7, −1/11), ×4, 16 cm⁻¹, 2.2 km/s, 2.0 ps, 1.4%; branch 2 at q = (1/7, 1/7, −1/11), ×4, 10 cm⁻¹, 1.4 km/s, 4.0 ps, 1.2%; branch 1 at q = (0, 1/7, 0), ×2, 5 cm⁻¹, 1.1 km/s, 11 ps, 1.1%. The modes nearest Γ also stand for the longer waves that the mesh misses, so their shares, and those of the lowest frequencies, depend on the mesh. The four-phonon rates are sampled at random, so the lifetime and share of a mode that is scattered mostly that way can be far off.", "It would be 43% higher without four-phonon scattering, the same with one isotope of each element, and the same by relaxation times, which treat every collision as resisting the flow. Tunnelling between modes gives 73% of it, or 0.17 W/(m K), which is left out of the shares of the heat above. Our own correction for the longest sound waves, which phono3py's mesh samples poorly, gives 3% of the conductivity. In grains of 100 nm, whose walls scatter every phonon, it is 0.24 W/(m K), or 100% as much. That includes 0.17 W/(m K) of tunnelling, which was calculated again with the walls' scattering added to the modes' widths. Of the heat in those grains, tunnelling aside, half is carried below 27 cm⁻¹ and nine tenths below 265, and the lowest three branches carry 51%. With tunnelling, the conductivity within such a grain is 0.25 W/(m K) along a, 0.19 along b and 0.26 along c. Tunnelling isn't calculated again for the mean values without four-phonon scattering and with one isotope of each element, but is held at 0.17 W/(m K).", "By the fitted force constants, the lowest optical mode at Γ is 28 cm⁻¹, with 71% of its kinetic energy on Tl and 23% on Br; and the lowest mode of the waves that double the cell, at the zone-boundary point q = (1, 0, 0) ≡ (0, 1, 0), is 7 cm⁻¹, with 59% of its kinetic energy on Cl (30% on Cl1 and 29% on Cl2) and 41% on Tl. Under 40 cm⁻¹ the fit can be off by tens of cm⁻¹, and can hide a weak instability. A mode can be low because its atoms are heavy, so these shares needn't show which atom is held most loosely.", "At 600 K its phonons are strongly damped. Heat then also shifts their frequencies, which is left out, and can change the value by a third or more.", "In its harmonic spectrum, by frozen waves, a mode at Γ or on the zone's boundary is too soft, beside the calculation's noise, to be sure of its frequency or that it's real.", "The remaining notes are on the crystal's structure and ground state.", "The crystal's relaxation began in space group Fmmm with 9 atoms in the primitive cell, and didn't keep that symmetry."]}, "run_times": {"this_property": ["Drawing of randomly displaced supercells: 1 s on 4 vCPUs (Intel Xeon).", "r²SCAN+U+rVV10 single point, 74 runs (spin-polarised): from 98 s (72 atoms, 4 k-points) to 27 min (90 atoms, 2×2×2 k-mesh) on 16 vCPUs, summing to 8.2 h.", "r²SCAN+U+rVV10 single point, with its SCF unconverged, 6 runs (spin-polarised): from 19 min (72 atoms, 4 k-points) to 1.8 h (90 atoms, 12 k-points) on 16 vCPUs (Intel Xeon), summing to 4.2 h.", "r²SCAN+U+rVV10 single point, 6 runs (spin-polarised): from 26 min (72 atoms, 4 k-points) to 2.4 h (90 atoms, 12 k-points) on 32 vCPUs (Intel Xeon), summing to 7.5 h.", "r²SCAN+U+rVV10 single point, 2 runs (54 atoms, 6 k-points, spin-polarised): 31 to 43 min each on 16 vCPUs (Intel Xeon).", "PBEsol+U single point, 4 runs (18 atoms, spin-polarised): from 13 s (12 k-points, light settings) to 27 s (24 k-points) on 4 vCPUs, summing to 77 s.", "PBEsol+U single point (18 atoms, 96 k-points, spin-polarised): 19 s on 16 vCPUs (Intel Xeon).", "PBEsol+U search for the lowest filling of the orbitals, 2 runs (18 atoms, 6 k-points, spin-polarised, light settings): 30 s to 2.5 min each on 4 vCPUs (Intel Xeon).", "PBEsol+U relaxation, 2 runs (18 atoms, spin-polarised): 21 s (90 k-points, 2 steps) and 51 s (36 k-points, 10 steps) on 16 vCPUs (Intel Xeon).", "PBEsol+U single point with band energies, 3 runs (18 atoms, 90 k-points, spin-polarised): from 17 s (bands at 10 k-points) to 36 s (bands at 100 k-points) on 16 vCPUs (Intel Xeon), summing to 72 s.", "PBEsol+U DFPT permittivity and Born charges with their ground state (18 atoms, 60 k-points, further k-points of its own for the field's response, spin-polarised): 7.8 min on 16 vCPUs (Intel Xeon).", "phono3py and FourPhonon, phonon Boltzmann transport with three-phonon scattering and randomly sampled four-phonon processes, after a fit of force constants to given forces (9 atoms, 1,078 three-phonon q-points): 4.8 min on 16 vCPUs (Intel Xeon).", "Together these used 461 vCPU-hours."]}}